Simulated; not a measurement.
{"formula": "Cu2O", "space_group": "Cmcm", "property": "vacancy", "of": {"defect": "O vacancy", "charge": 0}, "method": {"name": "r²SCAN supercell, relaxed in a fixed cell", "program": "dft", "known_error": "In 25 pure metals the vacancy's energy was 0.3 eV from the measured one on average and up to 1.1 eV off, and O's in twelve oxides 0.8 eV and up to 1.9; no alloy or metallic compound was checked, and of magnetic compounds only two oxides, whose O vacancies were 0.3 and 0.9 eV too high."}, "notes": ["It is in a supercell of 72 atoms that repeats every 10.0 Å.", "In the compound the chemical potential of O is at most its element's, and wherever it is lower, the vacancy costs less by as much.", "Only the neutral defect was calculated, though in a crystal with a gap a charged one may cost less.", "The remaining notes are on the crystal's structure and ground state.", "r²SCAN binds monovalent Cu in oxides too weakly against divalent Cu and the metal, by about 0.1 eV for each Cu atom in our test against measurement. So it makes Cu₂O unstable against CuO and Cu, though the real one is stable.", "r²SCAN puts Cu's and Ag's filled d levels too high, so such a compound's gap is typically 0.8 to 1.5 eV too narrow, and can close."], "caution": "The crystal's structure or ground state is in some doubt; see the notes after the results.", "values": {"formation_energy_with_its_atom_put_in_its_element_eV": 2.37, "the_same_with_no_atom_moved_eV": 3.7, "element_as": "O₂ molecules", "change_of_net_moment_muB": 0.0}, "structure": {"cell": {"a": 3.692, "b": 7.215, "c": 5.888}, "sites": [["Cu", "4a", 0, 0, 0], ["Cu", "4c", 0, 0.311, 0.25], ["O", "4c", 0, 0.8437, 0.25]], "relaxed_in": "r²SCAN", "starting_structure": "a calculated one from the Open Quantum Materials Database"}, "ground_state": {"method": "r²SCAN", "program": "dft", "energy_above_hull_meV_per_atom": 120, "magnetic_order": "none"}, "notes_on_the_results": {"notes": ["Relaxing moves the nearest atoms: 4 Cu by 0.04 to 0.54 Å inwards. The distances that shorten by 0.4 Å or more, to under 3.6 Å, are 1 Cu–Cu from 2.94 to 2.42 Å, 1 Cu–Cu from 3.69 to 2.59 Å and 4 Cu–Cu from 3.58 to 2.62 Å. Further out, 2 Cu move by 0.8 Å.", "The crystal's gap in r²SCAN is 0.72 eV, and the vacancy leaves no level deep in it, and no free electrons or holes. Its filled levels lie in the valence band or near it, so any electrons that it frees lie that low, which doesn't rule out a deep donor.", "A learned potential (PET-OMat) gave DFT its first guess, and found no other low minimum by pushing the atoms around this vacancy. From the undistorted crystal, DFT reached the same energy.", "The remaining notes are on the crystal's structure and ground state.", "Another structure of this formula, a measured one (COD 9007497) in space group Pn-3m, lies 93 meV per atom below the crystal."]}, "run_times": {"this_property": ["The learned potential PET-OMat, relaxations of a supercell with a vacancy (71 atoms, 1 defect position): 1.7 min on 16 vCPUs (AMD EPYC).", "r²SCAN relaxation in a fixed cell, 3 runs (12 k-points): from 56 s (71 atoms, 5 steps) to 95 s (71 atoms, 9 steps) on 16 vCPUs (AMD EPYC), summing to 3.7 min.", "r²SCAN single point, 6 runs (71 atoms): from 40 s (12 k-points) to 1.9 min (45 k-points) on 16 vCPUs (AMD EPYC), summing to 7.2 min.", "r²SCAN single point, 2 runs (6 atoms): 14 s (144 k-points) and 16 s (540 k-points) on 4 vCPUs (AMD EPYC).", "Together these used 3.4 vCPU-hours.", "Its runs, timed or not, include those on the perfect crystal, but not any shared ones behind its element's energy."]}}